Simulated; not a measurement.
{"formula": "HoMn2Si2", "space_group": "I4/mmm", "property": "magnetic ground state among collinear orders", "method": {"name": "r²SCAN", "program": "our DFT code", "known_error": "On metals of V to Ni other than oxides and halides in our tests, it told rightly whether a magnet has a net moment or is an antiferromagnet in 82 of 96, made strong magnets' net moments 14% too large on average, and gave moments to 13 of 22 that have no magnetic order. Its competing phases and elements may have used one too. Put on one zero, their energies agreed within 0.13 meV per atom in nine of ten, but about one magnetic run in fifty ended in another state."}, "notes": ["The moments are spins alone, and a site's is that within a sphere whose radius is about 0.4 of its atom's shortest bond.", "Ho is calculated as trivalent, with its 4f electrons held in the core, so their moment and levels are left out. Its PAW file is pslibrary's, regenerated with an added f projector that was set by agreement with VASP.", "r²SCAN can give a metal moments that are too large, or that the real one lacks, and can choose the wrong order."], "caution": "Some of these results are doubtful; see the notes after them.", "structure": {"cell": {"a": 3.865, "c": 10.444}, "sites": [["Ho", "2a", 0, 0, 0], ["Mn", "4d", 0, 0.5, 0.25], ["Si", "4e", 0, 0, 0.3829]], "relaxed_in": "r²SCAN", "starting_structure": "a measured one from the Crystallography Open Database"}, "values": {"magnetic_order_without_4f_moments": "antiferromagnetic", "kind_of_order_is_decided_in_this_method": true, "net_moment_without_4f_moments_μB_per_formula_unit": 0.0, "site_moments_without_4f_moments_μB": {"Mn": [2.35, -2.35], "Si": [0.09, -0.09]}, "list_of_orders": [{"order": "the ground state's order (spins opposed in none of the Mn–Mn pairs at 2.73 Å and all at 5.22 Å)", "energy_meV_per_magnetic_atom": -30}, {"order": "spins opposed in none of the Mn–Mn pairs at 2.73 Å and half at 5.22 Å", "energy_meV_per_magnetic_atom": -14.0}, {"order": "parallel spins", "energy_meV_per_magnetic_atom": 0}, {"order": "spins opposed in half of the Mn–Mn pairs at 2.73 Å and half at 5.22 Å", "energy_meV_per_magnetic_atom": 21}, {"order": "spins opposed in all of the Mn–Mn pairs at 2.73 Å and all at 5.22 Å (2.9 μB on Mn)", "energy_meV_per_magnetic_atom": 84}]}, "ground_state": {"method": "r²SCAN", "program": "our DFT code", "energy_above_hull_meV_per_atom": 0}, "notes_on_the_results": {"notes": ["By their coarse meshes of k-points, the list's energies can be several meV off.", "Spins are parallel out to 3.86 Å, and opposed in all of the Mn–Mn pairs at 5.22 Å and in none at 5.47 Å. The spins form alternating (001) layers, 5.2 Å apart.", "This is the lowest state found from 16 collinear starts. The list's distances and energies, per Mn, are from rougher runs with fewer k-points, on the structure relaxed from parallel spins. With the full k-points, and relaxed only where that promised a gain, this state lies 30 meV per Mn below parallel spins. Relaxing this order promised next to no gain, so its structure is the one to which the parallel start relaxed. The list leaves out further states, from +37 up."]}}